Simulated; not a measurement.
{"formula": "LaCeSe2F2", "space_group": "P4mm", "property": "effective masses", "method": {"name": "r²SCAN without spin–orbit coupling or phonons, as the bare bands' conductivity masses, averaged over each edge's carriers at 300 K", "program": "The DFT code and BoltzTraP2 26.3.1"}, "notes": ["A carrier's mass is the harmonic mean over directions.", "The distance to the next band is the least at one k-point, among the states within 0.1 eV of the edge.", "The masses are averaged over magnetic domains.", "A density-of-states mass is that of one band with both spins which would hold as many carriers.", "The moments are held in their order, which a real crystal may have lost at 300 K. Another order, even of nearly the same energy, can halve or double a heavy mass.", "Values are capped at 50 mₑ. A heavier mass is only rough, and the interpolation's noise can make it far too light.", "The remaining notes are on the crystal's structure and ground state.", "r²SCAN leaves the 4f electron of trivalent Ce at the Fermi level, which can make an insulator a metal. A partly filled 4f shell has several states in r²SCAN, and a calculation can end in one that is up to 0.1 eV per atom above the lowest.", "Beside the open 4f shell of trivalent Ce, Eu or Yb, the gap in r²SCAN usually opens at the 4f levels, and was 4 to 8 times too narrow in our tests on five oxides.", "r²SCAN can choose the wrong magnetic order, or give one to a crystal that really has none."], "caution": "Some of these results are doubtful; see the notes after them.", "structure": {"cell": {"a": 4.127, "c": 7.169}, "sites": [["La", "1a", 0, 0, 0], ["Ce", "1b", 0.5, 0.5, 0.4367], ["Se", "1a", 0, 0, 0.5643], ["Se", "1b", 0.5, 0.5, 0.8654], ["F", "2c", 0.5, 0, 0.2176]], "relaxed_in": "r²SCAN", "starting_structure": "a calculated one from the Open Quantum Materials Database"}, "values": {"electron_mass_mₑ": 0.59, "electron_masses_by_direction_mₑ": {"in the ab plane": 0.46, "along c": 1.4}, "electron_density_of_states_mass_mₑ": 0.39, "effective_density_of_conduction_states_at_300_K_per_cm3": 6.1e+18, "conduction_bottom_at": "Γ", "distance_to_the_next_conduction_band_of_its_spin_eV": 0.16, "distance_to_the_conduction_bottom_of_the_other_spin_eV": 0.11, "hole_mass_mₑ": 6.8, "hole_masses_by_direction_mₑ": {"in the ab plane": 4.6, "along c": "over 50"}, "hole_density_of_states_mass_mₑ": 4.7, "effective_density_of_valence_states_at_300_K_per_cm3": 2.6e+20, "valence_top_at": "Γ", "distance_to_the_next_valence_band_of_its_spin_eV": 0.96, "distance_to_the_valence_top_of_the_other_spin_eV": 0.94}, "ground_state": {"method": "r²SCAN", "program": "dft", "energy_above_hull_meV_per_atom": 4, "magnetic_order": "ferromagnetic", "kind_of_order_is_decided_in_this_method": false}, "notes_on_the_results": {"notes": ["Holes, whose edge lies at Γ: 4.56 mₑ in the ab plane and 7800 along c, with a harmonic mean of 6.84. Their density-of-states mass, that of one band with both spins which would hold as many carriers as all their valleys do, is 4.74 mₑ. At the edge's own wavevector, the next band of its spin lies 0.96 eV lower. Among the states within 0.1 eV of the edge, that vertical distance is no smaller. The other spin's edge lies about 0.94 eV lower.", "The gap of these bands, 0.61 eV, is well under HSE06's, 1.88, so their edges may be other states than the real ones, or have other shapes.", "The conduction band may be cerium's 4f, which r²SCAN misplaces.", "The remaining notes are on the crystal's structure and ground state.", "The magnetic order is undecided, since the lowest states are too close to rank with confidence."], "on_the_method": {"known_error": "We have no test on magnets or on bands as narrow as its holes', whose masses depend strongly on the functional, and whose real carriers often hop as small polarons."}}, "run_times": {"this_property": ["r²SCAN single point with band energies, 5 runs (6 atoms, 150 k-points, spin-polarised): from 27 s (bands at 1 k-point) to 61 s (bands at 80 k-points) on 4 vCPUs, summing to 3.2 min.", "r²SCAN single point with band energies, 2 runs (6 atoms, 150 k-points, bands at 320 k-points, spin-polarised): 40 to 44 s each on 16 vCPUs (Intel Xeon).", "BoltzTraP2, band interpolation and Boltzmann transport (6 atoms, 6 bands, 269 irreducible k-points): 17 s on 4 vCPUs (Intel Xeon).", "Together these used 36 vCPU-minutes."]}}